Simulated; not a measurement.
{"formula": "BaSrPb", "space_group": "Pnma", "property": "relaxed structure and formation energy", "method": {"name": "r²SCAN", "program": "our DFT code", "known_error": "On alloys and other crystals with few anions or none in our tests, it missed measured formation enthalpies by 0.05 eV per atom and volumes by 1.5% on average. Its competing phases and elements may have used any of our builds. Put on one zero, their energies agreed within 0.13 meV per atom in nine of ten, but about one magnetic run in fifty ended in another state."}, "notes": ["A learned potential took the relaxation's first steps, and DFT finished it. No distortion of lower symmetry was looked for, except any that an order of spins or orbitals brings, so the crystal may be unstable against one.", "The values with spin–orbit coupling rest on a further run, with no atom moved. All the others leave it out. In our tests on six compounds, our DFT code and VASP differed by 0.01 eV per atom on average in the coupling's effect on the formation energy.", "The hull is built from a list of measured and predicted phases of these elements, in the same method. Most of those were relaxed by a learned potential and then loosely by DFT, which in a few left the potential's cell as it was.", "Without spin–orbit coupling, which lowers free atoms of Tl, Pb, Bi and Po, the cohesive energy is too high.", "The formation energy is relative to bcc Ba, fcc Sr (ferromagnetic in r²SCAN, unlike the real metal; the moments lower that metal by about 8 meV per Sr atom) and fcc Pb.", "Our list of phases has no other structure of this formula, so none was compared.", "Its two gaps alone don't show whether spin–orbit coupling has inverted the bands.", "Without spin–orbit coupling, the gap in r²SCAN of a compound of Pb, Bi or Po can be far wider than the real one, as it is in PbTe and Bi₂Te₃.", "With spin–orbit coupling a gap in r²SCAN is usually too narrow, unless the bands are inverted, so it needn't be nearer the real one than the gap without."], "caution": "Some of these results are doubtful; see the notes after them.", "structure": {"cell": {"a": 9.014, "b": 5.53, "c": 10.211}, "sites": [["Ba", "4c", 0.0224, 0.25, 0.1799], ["Sr", "4c", 0.1475, 0.25, 0.5756], ["Pb", "4c", 0.2637, 0.25, 0.8949]], "relaxed_in": "r²SCAN", "before_relaxation": {"source": "a calculated one from the Open Quantum Materials Database", "space_group": "Pnma", "cell": {"a": 8.994, "b": 5.526, "c": 10.304}, "sites": [["Ba", "4c", 0.0233, 0.25, 0.1802], ["Sr", "4c", 0.148, 0.25, 0.5737], ["Pb", "4c", 0.2614, 0.25, 0.8927]]}}, "values": {"formation_energy_eV_per_atom": -0.758, "energy_above_hull_meV_per_atom": 0, "cohesive_energy_eV_per_atom": 2.97, "band_gap_eV": 0.32, "gap_is_direct": true, "least_direct_gap_eV": 0.32, "density_g_per_cm3": 5.64, "volume_Å3_per_atom": 42.41, "magnetic_order": "none", "formation_energy_with_spin_orbit_eV_per_atom": -0.775, "band_gap_with_spin_orbit_eV": 0.19, "least_direct_gap_with_spin_orbit_eV": 0.19, "dimensions_of_bonding": 3, "is_polar": false, "nearest_neighbours_Å": {"Sr–Pb": 3.42, "Ba–Pb": 3.63}, "neighbours": {"Ba": "5 Pb (1 at 3.63, 2 at 3.86 and 2 at 4.02 Å) and 6 Sr at 4.03 to 4.27 Å", "Sr": "4 Pb (3 at 3.42 and 1 at 3.47 Å), 6 Ba at 4.03 to 4.27 Å and 2 Sr at 4.14 Å", "Pb": "4 Sr (3 at 3.42 and 1 at 3.47 Å) and 5 Ba (1 at 3.63, 2 at 3.86 and 2 at 4.02 Å)"}, "lowest_mixture_of_other_formulas": [{"formula": "BaSr3Pb2", "space_group": "Pmc2_1", "share_of_atoms": 0.667, "formation_energy_eV_per_atom": -0.734, "structure_is_from": "Alexandria"}, {"formula": "Ba2Pb", "space_group": "Pnma", "share_of_atoms": 0.333, "formation_energy_eV_per_atom": -0.745, "structure_is_from": "the Materials Project"}], "energy_above_that_mixture_meV_per_atom": -21}, "notes_on_the_results": {"notes": ["With a gap as narrow as this crystal's, r²SCAN can put the wrong valley lowest, as it does in Ge.", "The relaxed crystal is itself among the listed phases, one built by analogy with a form of BaCaPb.", "No moments survive from a start with parallel spins.", "The band gap is direct, at Γ."]}, "run_times": {"relaxation_and_ground_state": ["The learned potential PET-MAD, first guess at the structure, which DFT may not use (12 atoms): 15 s on 4 vCPUs (AMD EPYC).", "Our DFT code, r²SCAN single point, 4 runs (12 atoms, 24 k-points): from 14 s (light settings) to 41 s (spin-polarised) on 4 vCPUs (Intel Xeon), summing to 1.7 min.", "Our DFT code, r²SCAN relaxation, 2 runs (12 atoms): 10 s (54 k-points, 5 steps) and 13 s (90 k-points, 2 steps) on 16 vCPUs (Intel Xeon).", "Our DFT code, r²SCAN single point with band energies (12 atoms, 54 k-points, bands at 68 k-points): 21 s on 16 vCPUs (Intel Xeon).", "Our DFT code, r²SCAN single point with band energies (12 atoms, 54 k-points, bands at 4 k-points): 26 s on 4 vCPUs (Intel Xeon).", "Our DFT code, r²SCAN+SOC single point with band energies, 2 runs (12 atoms, 24 k-points): 26 s (bands at 11 k-points) and 35 s (with a search for the band edges over many further k-points) on 16 vCPUs (Intel Xeon).", "Together these used 38 vCPU-minutes."]}}